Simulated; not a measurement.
{"material": "PtSSe on SnSb₂Te₄", "family": "stacked monolayers of unlike semiconductors", "design": {"first": "SnSb2Te4", "second": "PtSSe"}, "what": "The band offsets of one monolayer on another. The barrier for an electron is the second sheet's conduction edge less the first's, and for a hole the first's valence edge less the second's. Where a sheet's two faces are of different elements, the one named last faces the other sheet. A polar sheet's free structure may be given either way up. No sheet's stability was tested. Structures are Cartesian, in Å.", "method": "Each free sheet is relaxed in r²SCAN+rVV10 within its structure type, after a rough relaxation in PBEsol. Its band edges against the vacuum are HSE06's, with r²SCAN's shift by spin–orbit coupling. A slightly strained common cell, relaxed in r²SCAN+rVV10, adds the dipole that joining makes. It stands for a twisted or incommensurate stack, on which the spacing and binding depend. The sheets' mixing of states and screening of each other are left out, as are excitons, and an alloy is one ordered cell. All is in VASP, without spin polarisation.", "check_against_measurements": {"summary": "No barrier for electrons was scored against a measurement in this family. Five between dichalcogenides of Mo, W or Pt were missed by 0.07 eV on average (Baranowski 2017, Li 2021, Catanzaro 2023, Zhao 2024, Zhang 2025). The one that was found for another sheet, from MoS₂ into BN, is converted from two measurements for holes that disagree (Xing 2020, Huberich 2026), and the calculation is 1.3 eV under their mean. The barrier for holes failed its check, mostly through doubtful measurements that it missed by up to 2.8 eV, as from WSe₂ into SnS₂ (Zribi 2019). It was 0.4 to 0.5 eV too small into BN from three dichalcogenides (Ulstrup 2019, Sushko 2020, Magorrian 2022), and 0.4 too large from MoSe₂ into PbI₂ (Xiao 2020). From WS₂ into GaS it is 0.97 eV, against 0.58 for stoichiometric GaS and 0.92 for a sulphur-poor film (Lu 2021). The least change below is a guess from those misses. No binding energy was checked.", "properties": {"barrier for electrons": {"bar": "unchecked", "least_change_taken_as_resolved": "0.6 eV"}}, "failed": {"barrier for holes": "an error in a change of 1.12 eV, against a bar of 0.35 and 1.07 for predicting no change, mostly through three doubtful measurements among nine"}}, "first": {"name": "SnSb2Te4", "formula": "SnSb2Te4", "structure_type": "seven planes, like GeBi₂Te₄", "edges_against_the_facing_vacuum_eV": {"r2SCAN": {"valence": -5.018, "conduction": -4.162}, "HSE06": {"valence": -5.117, "conduction": -4.16}, "HSE06_with_spin_orbit_shift": {"valence": -5.003, "conduction": -4.419}}, "edges_in_this_cell's_zone": ["0.12 Å⁻¹ from Γ", "Γ"], "gap_eV": 0.585, "least_direct_gap_eV": 0.7, "vacuum_rise_from_far_to_facing_side_eV": 0.0, "before_relaxing": {"symbols": ["Sn", "Te", "Te", "Sb", "Sb", "Te", "Te"], "cell": [[4.36111, 0.0, 0.0], [-2.180555, 3.776832, 0.0], [0.0, 0.0, 25.060336]], "positions": [[0.0, 0.0, 12.530168], [0.0, 2.517888, 10.63714], [2.180555, 1.258944, 14.423196], [2.180555, 1.258944, 8.655442], [-0.0, 2.517888, 16.404894], [0.0, 0.0, 7.0], [0.0, 0.0, 18.060336]]}, "relaxed": {"symbols": ["Sn", "Te", "Te", "Sb", "Sb", "Te", "Te"], "cell": [[4.321106, 0.0, 0.0], [-2.160553, 3.742188, 0.0], [0.0, 0.0, 25.060537]], "positions": [[0.0, 0.0, 12.530268], [-0.0, 2.494792, 10.636823], [2.160553, 1.247396, 14.423714], [2.160553, 1.247396, 8.658553], [-0.0, 2.494792, 16.401983], [0.0, 0.0, 7.0], [0.0, 0.0, 18.060537]]}}, "second": {"name": "PtSSe", "formula": "PtSeS", "structure_type": "octahedra, like CdI₂", "edges_against_the_facing_vacuum_eV": {"r2SCAN": {"valence": -5.9, "conduction": -4.115}, "HSE06": {"valence": -6.179, "conduction": -3.911}, "HSE06_with_spin_orbit_shift": {"valence": -6.042, "conduction": -3.931}}, "edges_in_this_cell's_zone": ["Γ", "0.45 Å⁻¹ from Γ"], "gap_eV": 2.111, "least_direct_gap_eV": 2.29, "vacuum_rise_from_far_to_facing_side_eV": -0.744, "before_relaxing": {"symbols": ["S", "Pt", "Se"], "cell": [[3.4463, 0.0, 0.0], [-1.72315, 2.984583, 0.0], [0.0, 0.0, 16.970596]], "positions": [[-0.0, 1.989722, 7.0], [0.0, 0.0, 8.359818], [1.72315, 0.994861, 9.970596]]}, "relaxed": {"symbols": ["S", "Pt", "Se"], "cell": [[3.606292, 0.0, 0.0], [-1.803146, 3.12314, 0.0], [0.0, 0.0, 16.576884]], "positions": [[-0.0, 2.082093, 7.0], [-0.0, 0.0, 8.224162], [1.803146, 1.041047, 9.576884]]}}, "alignment": "type I, with both carriers lowest in SnSb₂Te₄", "barriers_from_first_into_second_eV": {"electron": 0.646, "hole": 0.88}, "stack": {"principal_strains": [[-0.018, -0.018], [0.019, 0.019]], "spacing_A": 3.457, "rigid_binding_meV_per_A2": 15.32, "rise_of_second_sheet_by_the_dipole_eV": 0.158, "before_relaxing": {"symbols": ["Sn", "Te", "Te", "Sb", "Sb", "Te", "Te", "Sn", "Te", "Te", "Sb", "Sb", "Te", "Te", "Sn", "Te", "Te", "Sb", "Sb", "Te", "Te", "S", "Pt", "Se", "S", "Pt", "Se", "S", "Pt", "Se", "S", "Pt", "Se"], "cell": [[7.349736, 0.0, 0.0], [3.674868, 6.365058, 0.0], [0.0, 0.0, 31.066421]], "positions": [[0.0, 0.0, 12.530268], [2.449912, 0.0, 10.636823], [4.899824, 4.243372, 14.423714], [4.899824, 4.243372, 8.658553], [2.449912, 0.0, 16.401983], [0.0, 0.0, 7.0], [0.0, 0.0, 18.060537], [3.674868, 2.121686, 12.530268], [6.12478, 2.121686, 10.636823], [4.899824, 0.0, 14.423714], [4.899824, 0.0, 8.658553], [6.12478, 2.121686, 16.401983], [3.674868, 2.121686, 7.0], [3.674868, 2.121686, 18.060537], [7.349736, 4.243372, 12.530268], [2.449912, 4.243372, 10.636823], [1.224956, 2.121686, 14.423714], [1.224956, 2.121686, 8.658553], [2.449912, 4.243372, 16.401983], [7.349736, 4.243372, 7.0], [7.349736, 4.243372, 18.060537], [3.984868, 2.291686, 24.066421], [2.147434, 3.352529, 22.842259], [2.147434, 1.230843, 21.489537], [7.659736, 2.291686, 24.066421], [5.822302, 3.352529, 22.842259], [5.822302, 1.230843, 21.489537], [5.822302, 5.474215, 24.066421], [0.31, 0.17, 22.842259], [3.984869, 4.413372, 21.489537], [9.49717, 5.474215, 24.066421], [3.984868, 0.17, 22.842259], [7.659737, 4.413372, 21.489537]]}, "relaxed": {"symbols": ["Sn", "Te", "Te", "Sb", "Sb", "Te", "Te", "Sn", "Te", "Te", "Sb", "Sb", "Te", "Te", "Sn", "Te", "Te", "Sb", "Sb", "Te", "Te", "S", "Pt", "Se", "S", "Pt", "Se", "S", "Pt", "Se", "S", "Pt", "Se"], "cell": [[7.349736, 0.0, 0.0], [3.674868, 6.365058, 0.0], [0.0, 0.0, 31.184792]], "positions": [[0.0005, 0.000545, 12.607777], [2.452971, -0.0006, 10.697831], [4.90046, 4.248287, 14.527033], [4.902897, 4.243376, 8.688312], [2.446104, 0.008816, 16.529309], [0.002136, 6.5e-05, 7.0], [0.004662, 0.005402, 18.238502], [3.675486, 2.120677, 12.610756], [6.125807, 2.12172, 10.697632], [4.902144, -0.008543, 14.520922], [4.901539, 0.00015, 8.68909], [6.118875, 2.113623, 16.527911], [3.676801, 2.121289, 7.001891], [3.687845, 2.122927, 18.24599], [7.352251, 4.243608, 12.611226], [2.45062, 4.242252, 10.700128], [1.225579, 2.12319, 14.522929], [1.226264, 2.120906, 8.688546], [2.46425, 4.241581, 16.529607], [7.351193, 4.242266, 7.001362], [7.335222, 4.234019, 18.187185], [3.985948, 2.295029, 24.18444], [2.147555, 3.35072, 22.995142], [2.138127, 1.22729, 21.675147], [7.657253, 2.289778, 24.183593], [5.819663, 3.35396, 22.993382], [5.818224, 1.233924, 21.673262], [5.816516, 5.477292, 24.184494], [0.304919, 0.169235, 22.989155], [3.983788, 4.412055, 21.673056], [9.492958, 5.473842, 24.184792], [3.981589, 0.174292, 22.995642], [7.665105, 4.417723, 21.701126]]}}, "run_times": ["r²SCAN+rVV10 relaxation of a free sheet in VASP, on 8×8 k-points (7 atoms): 630 s on 16 vCPUs (AMD EPYC).", "r²SCAN and HSE06 bands of a free sheet in VASP, on 12×12 k-points (7 atoms): 461 s on 16 vCPUs (AMD EPYC).", "r²SCAN bands of a free sheet with spin–orbit coupling in VASP, on 24×24 k-points (7 atoms): 1,059 s on 16 vCPUs (Intel Xeon).", "r²SCAN+rVV10 relaxation of a free sheet in VASP, on 9×9 k-points (3 atoms): 334 s on 16 vCPUs (Intel Xeon).", "r²SCAN and HSE06 bands of a free sheet in VASP, on 18×18 k-points (3 atoms): 274 s on 16 vCPUs (AMD EPYC).", "r²SCAN bands of a free sheet with spin–orbit coupling in VASP, on 36×36 k-points (3 atoms): 374 s on 16 vCPUs (Intel Xeon).", "r²SCAN+rVV10 search for the stack's spacing in VASP, on 3×3 k-points (33 atoms): 1,394 s on 16 vCPUs (Intel Xeon).", "r²SCAN+rVV10 relaxation of the stack in VASP, on 3×3 k-points (33 atoms): 3,073 s on 16 vCPUs (Intel Xeon).", "r²SCAN+rVV10 energy and dipole of the stack in VASP, on 3×3 k-points (33 atoms): 497 s on 16 vCPUs (AMD EPYC).", "r²SCAN+rVV10 energy and dipole of the stack's lower sheet in VASP, on 3×3 k-points (21 atoms): 221 s on 16 vCPUs (AMD EPYC).", "r²SCAN+rVV10 energy and dipole of the stack's upper sheet in VASP, on 3×3 k-points (12 atoms): 190 s on 16 vCPUs (AMD EPYC)."]}